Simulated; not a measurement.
{"formula": "La7Nb3W4O30", "space_group": "P-1", "property": "Bader charges", "method": {"name": "r²SCAN, with Bader's analysis of the density", "program": "our DFT code", "known_error": "In our tests on over 100 crystals, our DFT code's and VASP's mean charges of an element differed by 0.01 e in the median, and by about 0.3 e at most, in perchlorates, where our DFT code's match a calculation with all the electrons."}, "notes": ["Sites are numbered by element in the order of the structure's list, and are given only where an element's atoms differ by 0.05 e or more.", "A Bader charge is not an oxidation state: in a salt it's usually smaller, and in an alloy it also counts how the atoms share the space.", "Our own script averages the atoms' charges, and gives any maximum of the density on a bond between two like atoms of a non-metal or metalloid to those atoms.", "The values leave out spin–orbit coupling.", "The remaining notes are on the crystal's structure and ground state.", "In a wide-gap oxide of Ti, V, Nb, Ta, Mo or W, the gap in r²SCAN is typically 0 to 15% below the measured edge of absorption, by our tests."], "values": {"mean_charges_e": {"La": 2.25, "Nb": 2.81, "W": 3.08, "O": -1.22}, "charges_of_unlike_sites_e": {"La1": 2.19, "La2": 2.27, "La3": 2.27, "La4": 2.26, "Nb1": 2.86, "Nb2": 2.79, "O1": -1.26, "O2": -1.21, "O3": -1.15, "O4": -1.27, "O5": -1.3, "O6": -1.21, "O7": -1.31, "O8": -1.15, "O9": -1.22, "O10": -1.15, "O11": -1.31, "O12": -1.13, "O13": -1.31, "O14": -1.16, "O15": -1.14}, "mean_basin_volumes_Å3": {"La": 17.5, "Nb": 9.3, "W": 9.0, "O": 13.2}}, "structure": {"cell": {"a": 6.874, "b": 10.116, "c": 10.171, "alpha": 115.14, "beta": 103.41, "gamma": 102.55}, "sites": [["La", "1a", 0, 0, 0], ["La", "2i", 0.1194, 0.7579, 0.5726], ["La", "2i", 0.3576, 0.8048, 0.2343], ["La", "2i", 0.4497, 0.575, 0.8089], ["Nb", "1d", 0.5, 0, 0], ["Nb", "2i", 0.0243, 0.3884, 0.1735], ["W", "2i", 0.1475, 0.1708, 0.7878], ["W", "2i", 0.3578, 0.211, 0.3798], ["O", "2i", 0.0135, 0.2228, 0.9389], ["O", "2i", 0.0387, 0.5138, 0.6501], ["O", "2i", 0.0506, 0.802, 0.3397], ["O", "2i", 0.0693, 0.0567, 0.2825], ["O", "2i", 0.2153, 0.2765, 0.2245], ["O", "2i", 0.22, 0.6142, 0.958], ["O", "2i", 0.2231, 0.8257, 0.857], ["O", "2i", 0.2566, 0.0444, 0.6597], ["O", "2i", 0.265, 0.5454, 0.2101], ["O", "2i", 0.2889, 0.3352, 0.5363], ["O", "2i", 0.356, 0.1404, 0.9625], ["O", "2i", 0.3696, 0.3472, 0.8633], ["O", "2i", 0.3885, 0.0354, 0.1733], ["O", "2i", 0.4012, 0.657, 0.6087], ["O", "2i", 0.4958, 0.8706, 0.5239]], "relaxed_in": "r²SCAN", "starting_structure": "a calculated one from the Materials Project"}, "ground_state": {"method": "r²SCAN", "program": "our DFT code", "energy_above_hull_meV_per_atom": 2, "magnetic_order": "none"}, "run_times": {"this_property": ["Our DFT code, r²SCAN single point with Bader charges (44 atoms, 96 k-points): 34 s on 16 vCPUs (AMD EPYC)."]}}